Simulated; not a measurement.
{"formula": "VMoIrPt", "space_group": "Pmmm", "property": "optical response and colour of a metal", "method": {"name": "r²SCAN", "program": "dft", "known_error": "In our tests on 21 metals, its reflectance near 633 nm missed the measured one by 4 percentage points in the median, but by 19 to 28 in copper, TiN and AuAl₂, and in an earlier test by 38 in VN."}, "notes": ["The spectrum is that of independent particles, without local fields or spin–orbit coupling. The free electrons' damping isn't calculated, but taken as 0.1 eV. The transitions between bands are smeared by 0.1 eV, and their lifetimes, which would smooth peaks and dips, are left out.", "A reflectance is a flat surface's at normal incidence, and the colour is that of its mirror reflection in daylight. They and ε are means over polarisations. The film is free-standing and has that mean ε, and the sunlight is AM1.5G. The sphere is far smaller than the wavelength, and a value for a range is a mean over photon energy.", "The lowest plasmon is taken as the first energy at which ε₁ rises through zero with an ε₂ under 2, or under 5 if that zero is sharp. The strongest peak of energy loss can lie far higher. Over 8 eV ε₁ often grazes zero, so the plasmon can be many eV wide, and another zero could have counted. Its energy hasn't been tested against measurement."], "values": {"unscreened_plasma_energy_of_free_electrons_eV": 6.13, "polarisation_of_plasmon_and_onset": "none, as they are those of the mean ε", "lowest_plasmon_eV": 12.95, "interband_onset_eV": null, "reflectance_percent": {"450 nm": 62, "550 nm": 63, "633 nm": 64, "650 nm": 63}, "permittivity_at_633_nm": {"ε1": 3.9, "ε2": 43}, "interband_ε2": {"0.5 eV": 43, "0.75 eV": 36, "1 eV": 35, "1.25 eV": 38, "1.5 eV": 39, "2 eV": 42, "3 eV": 28, "5 eV": 9.6}, "colour_CIELAB": {"L*": 84, "a*": 0, "b*": 1, "C*": 1}, "sunlight_absorbed_by_an_opaque_piece_percent": 35, "daylight_through_a_10_nm_film_percent": 10, "width_of_hyperbolic_range_eV": 0.0, "absorption_of_a_small_sphere_in_water_um2_per_um3": {"400 to 700 nm": 7.7, "700 to 1350 nm": 3.5}, "mean_interband_ε2_from_800_to_2500_nm": 38}, "structure": {"cell": {"a": 3.823, "b": 3.859, "c": 3.896}, "sites": [["V", "1a", 0, 0, 0], ["Mo", "1f", 0.5, 0.5, 0], ["Ir", "1g", 0, 0.5, 0.5], ["Pt", "1d", 0.5, 0, 0.5]], "relaxed_in": "r²SCAN", "starting_structure": "a calculated one from the Alexandria database"}, "ground_state": {"method": "r²SCAN", "program": "dft", "energy_above_hull_meV_per_atom": 51, "magnetic_order": "none"}, "notes_on_the_results": {"notes": ["The free electrons' plasma energy is 6.13 eV (6.1 along a, 6.2 along b and 6.1 along c). The mean ε₁ first rises through zero at 1.05 eV, but with an ε₂ of 38 that is too damped to count as a plasmon. The lowest zero that is sharp, or has little loss, is the plasmon at 12.95 eV.", "Up to 8 eV, the mean ε₂ of the transitions between bands has a local peak of 42 at 1.9 eV. It is already over 1 at 0.3 eV, the lowest energy that is looked at, so no onset is given. A clear window, in which it stays under 1 just above the plasmon, is looked for only where the plasmon lies under 5 eV.", "At 633 nm, depending on the polarisation, it reflects 66% along a, 65% along b and 60% along c, a contrast of 7 points by the unrounded values.", "The absorption of a small sphere of it in water has no strong, clear peak between 0.5 and 5 eV, but rises to 50 μm² per μm³ by 5 eV. The sphere's plasmon needs ε₁ near −3.5 and a small ε₂.", "From 2.50 eV to 2.96 eV, ε₁ is negative for one polarisation and positive for another, and that is the widest of several such stretches. But to count as hyperbolic it has to be larger in size than ε₂ in both, and no such range is 0.05 eV wide. Within that stretch it comes nearest at 2.80 eV, where ε is −8.5 + 32i along a, −7.9 + 34i along b and 3.2 + 25i along c."]}, "run_times": {"this_property": ["r²SCAN single point with independent-particle optics (4 atoms, 1,024 k-points, 71 bands, k·p interpolation between the k-points): 60 s on 4 vCPUs (AMD EPYC)."]}}